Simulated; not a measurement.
{"material": "amorphous Zn₃₁Sn₂₈In₂₄Si₁₇ oxide", "family": "amorphous oxide semiconductors", "design": {"base": "In", "second": "Sn", "second_percent": 28, "third": "Zn", "third_percent": 31, "fourth": "Si", "fourth_percent": 17}, "nominal_atomic_percent": {"In": 9.34, "O": 61.09, "Si": 6.61, "Sn": 10.89, "Zn": 12.06}, "method": "The learned potential PET-MAD-S 1.6 cooled 6 melts of about 100 atoms (starting temperature 3300 to 3800 K) at 73 to 83 K/ps, with its pressure corrected to DFT's, to 45% of their starting temperature, and then to 300 K in a few ps. r²SCAN+rVV10 then relaxed each glass's atoms and volume at 0 K. Springs kept the hot anions from pairing. So fast a quench leaves more disorder than a real glass has, and the composition may really crystallise or unmix. VASP then calculated the cells in r²SCAN+rVV10 at one k-point, without spin. A cell counts as relaxed if no force is over 0.15 eV/Å. A learned potential proposes how the ions follow a strain or a field, and directions in which it slides are pinned. That can leave one cell's modulus a fifth too high. The moduli are Voigt's averages, an upper bound. Neighbours are counted within 1.32 times the cation's usual distance to its three nearest anions, and their means are over the cations. The mean bond length averages each kind of bond's median. The formation energy is from the elements' crystals and molecules, whose runs had their own cutoff and k-meshes, with no correction. The electrons' responses are plain r²SCAN's. ε∞ is from our DFT code, by perturbation theory on a 3×3×3 mesh, with the cells as VASP had relaxed them. The ions' part of κ is VASP's, with Born charges from a finite field at one k-point. The spectrum is VASP's, of independent electrons on a 3×3×3 mesh, with the empty bands raised by HSE06's shift. Tauc's line is fitted where α is 30,000 to 200,000 per cm, and no gap is given where it ends well below the cells' lowest transitions. The index is at 633 nm, from our DFT code's ε∞, with that spectrum's dispersion.", "check_against_measurements": {"summary": "Against measurements on dense films and bulk glasses of oxides and oxynitrides, this method's mean error, and its root-mean-square error in a change, were: density 1% low and 5% (45 cases); Young's modulus 18% low and 21% (29 cases); index 1% high and 3% (34 cases); dielectric constant κ 3% low and 37% (76 cases); Tauc gap 13% low and 23% (31 cases, and 1 with no value). Over amorphous materials of all sorts, they were 1% high and 2% for 50 bond lengths, and 1% high and 13% for 53 coordination numbers. No formation energy or thermal conductivity was compared. Those cases had ε∞ from VASP's finite field at one k-point, so the index and κ with our DFT code's ε∞ haven't been compared with measurements.", "properties": {"density": {"bar": "met", "least_change_taken_as_resolved": "12%"}, "Young's modulus": {"bar": "missed, with an error in a change of 21% (23% among films), against a bar of 11% and 64% for predicting no change", "least_change_taken_as_resolved": "26%"}, "refractive index": {"bar": "missed, with an error in a change of 4.1% among films, against a bar of 3.5% and 19% for predicting no change", "least_change_taken_as_resolved": "7%"}, "dielectric constant κ": {"bar": "missed, with an error in a change of 37% (45% among films), against a bar of 15% and 90% for predicting no change", "least_change_taken_as_resolved": "57%"}, "mean bond length": {"bar": "missed, with an error in a change of 2.7% among films, against a bar of 2% and 22% for predicting no change", "least_change_taken_as_resolved": "4%"}, "mean coordination number": {"bar": "missed, with an error in a change of 13% (15% among films), against a bar of 10% and 69% for predicting no change", "least_change_taken_as_resolved": "17%"}}}, "density_g_per_cm3": {"mean": 5.653, "standard_error": 0.03, "cells": 6}, "youngs_modulus_gpa": {"mean": 105.998, "standard_error": 1.797, "cells": 6}, "refractive_index": {"mean": 1.999, "standard_error": 0.005, "cells": 4}, "static_dielectric_constant": {"mean": 13.053, "standard_error": 0.983, "cells": 4}, "mean_coordination": {"mean": 4.991, "standard_error": 0.03, "cells": 6}, "mean_bond_length_angstrom": {"mean": 2.011, "standard_error": 0.003, "cells": 6}, "formation_energy_ev_per_atom": {"mean": -1.956, "standard_error": 0.008, "cells": 6}, "reuss_lower_bound_on_youngs_modulus_gpa": 98.458, "neighbours": {"In": {"O": {"number": 5.643, "median_distance_angstrom": 2.166}}, "O": {"In": {"number": 0.863, "median_distance_angstrom": 2.166}, "Si": {"number": 0.437, "median_distance_angstrom": 1.63}, "Sn": {"number": 1.016, "median_distance_angstrom": 2.058}, "Zn": {"number": 0.861, "median_distance_angstrom": 1.993}}, "Si": {"O": {"number": 4.0, "median_distance_angstrom": 1.63}}, "Sn": {"O": {"number": 5.723, "median_distance_angstrom": 2.058}}, "Zn": {"O": {"number": 4.375, "median_distance_angstrom": 1.993}}}, "notes_on_the_results": {"remarks": ["HSE06's highest filled and lowest empty levels at Γ, which may be a defect's, lie 2.50, 2.72, 2.60, 2.64 eV apart in the cells. It puts the six levels on each side of the gap 1.18 eV further apart, on average, than r²SCAN does.", "No Tauc gap is given, since the fitted line ends below the cells' lowest transitions.", "The cells' own indices are 1.986, 2.008, 2.002, 2.000, and those cells' mean density is 5.684 g/cm³."]}, "run_times": ["r²SCAN response to a field in our DFT code, 4 runs (98 to 103 atoms): 28 to 36 s each on one H100."]}